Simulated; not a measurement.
{"formula": "Mn4AuGaC2", "space_group": "P-6m2", "property": "magnetic ground state among collinear orders", "method": {"name": "r²SCAN", "program": "dft", "known_error": "On metals of V to Ni other than oxides and halides in our tests, it told rightly whether a magnet has a net moment or is an antiferromagnet in 82 of 96, made strong magnets' net moments 14% too large on average, and gave moments to 13 of 22 that have no magnetic order. Its competing phases and elements may have used any of our builds. Put on one zero, their energies agreed within 0.13 meV per atom in nine of ten, but about one magnetic run in fifty ended in another state."}, "notes": ["The moments are spins alone, and a site's is that within a sphere whose radius is about 0.4 of its atom's shortest bond.", "A label such as Mn1 counts that element's sites, in the structure's order.", "The values with spin–orbit coupling rest on a further run, with no atom moved and the spins started along c. All the others leave it out.", "Plain r²SCAN's moments in the antiferromagnetic metals that we tested were about right where the measured ones are large, but 1 to 2 μB too high where those are about 2 μB or less. Plain r²SCAN also gives moments, small or large, to many metals that have no magnetic order."], "caution": "Some of these results are doubtful; see the notes after them.", "values": {"magnetic_order": "antiferromagnetic", "kind_of_order_is_decided_in_this_method": true, "net_moment_μB_per_formula_unit": 0.0, "site_moments_μB": {"Mn1": [2.43, -2.43], "Mn2": [2.7, -2.7], "C": [0.29, -0.29]}, "with_spin_orbit": {"sizes_of_spin_moments_μB": {"Mn": {"from": 2.43, "to": 2.7}, "C": 0.29}}, "without_it_on_the_same_k_points": {"sizes_of_spin_moments_μB": {"Mn": {"from": 2.43, "to": 2.7}, "C": 0.29}}, "list_of_orders": [{"order": "the ground state's order (spins opposed in none of the Mn1–Mn2 pairs at 2.72 Å, all of the Mn1–Mn1 pairs at 4.09 Å and all of the Mn2–Mn2 pairs at 4.44 Å)", "energy_meV_per_magnetic_atom": -13.2}, {"order": "spins opposed in none of the Mn1–Mn2 pairs at 2.72 Å, all of the Mn1–Mn1 pairs at 4.09 Å and none of the Mn2–Mn2 pairs at 4.44 Å", "energy_meV_per_magnetic_atom": -10.1}, {"order": "parallel spins", "energy_meV_per_magnetic_atom": 0}, {"order": "spins opposed in all of the Mn1–Mn2 pairs at 2.72 Å, all of the Mn1–Mn1 pairs at 4.09 Å and all of the Mn2–Mn2 pairs at 4.44 Å", "energy_meV_per_magnetic_atom": 108}]}, "structure": {"cell": {"a": 2.92, "c": 12.78}, "sites": [["Mn", "2g", 0, 0, 0.3395], ["Mn", "2h", "1/3", "2/3", 0.1736], ["Au", "1a", 0, 0, 0], ["Ga", "1d", "1/3", "2/3", 0.5], ["C", "2i", "2/3", "1/3", 0.2563]], "relaxed_in": "r²SCAN", "starting_structure": "a calculated one from the Open Quantum Materials Database"}, "ground_state": {"method": "r²SCAN", "program": "dft", "energy_above_hull_meV_per_atom": 72}, "notes_on_the_results": {"notes": ["By their coarse meshes of k-points, the list's energies can be several meV off.", "Spins are parallel out to 3.98 Å, and opposed in all of the Mn1–Mn1 pairs at 4.10 Å and in all of the Mn2–Mn2 pairs at 4.44 Å. The spins form (001) layers 2.1 to 4.4 Å apart, two up and two down.", "This is the lowest state found from 24 collinear starts. The list's distances and energies, per Mn, are from rougher runs with fewer k-points, on the structure relaxed from parallel spins. With the two compared states relaxed and with the full k-points, this state lies 13.1 meV per Mn below parallel spins. The list leaves out further states, from +2.6 up."]}}